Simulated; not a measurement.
{"formula": "CrTi2Te6", "space_group": "C2/m", "property": "Bader charges", "method": {"name": "r²SCAN+rVV10, with Bader's analysis of the density", "program": "our DFT code", "known_error": "In our tests on over 100 crystals, our DFT code's and VASP's mean charges of an element differed by 0.01 e in the median, and by about 0.3 e at most, in perchlorates, where our DFT code's match a calculation with all the electrons."}, "notes": ["Sites are numbered by element in the order of the structure's list, and are given only where an element's atoms differ by 0.05 e or more.", "A Bader charge is not an oxidation state: in a salt it's usually smaller, and in an alloy it also counts how the atoms share the space.", "Our own script averages the atoms' charges, and gives any maximum of the density on a bond between two like atoms of a non-metal or metalloid to those atoms.", "Electrons between the atoms, as in an electride, count as an atom's unless the density has a maximum there.", "The values leave out spin–orbit coupling.", "The remaining notes are on the crystal's structure and ground state.", "r²SCAN+rVV10 can give a metal moments that are too large, or that the real one lacks, and can choose the wrong order."], "caution": "The crystal's structure or ground state is in some doubt; see the notes after the results.", "values": {"mean_charges_e": {"Cr": 0.97, "Ti": 1.48, "Te": -0.66}, "charges_of_unlike_sites_e": {"Te1": -0.65, "Te2": -0.71, "Te3": -0.6}, "mean_basin_volumes_Å3": {"Cr": 12.0, "Ti": 10.9, "Te": 34.9}}, "structure": {"cell": {"a": 14.576, "b": 3.809, "c": 9.264, "beta": 108.92}, "sites": [["Cr", "2a", 0, 0, 0], ["Ti", "4i", 0.3352, 0, 0.6718], ["Te", "4i", 0.0239, 0, 0.3049], ["Te", "4i", 0.3074, 0, 0.3595], ["Te", "4i", 0.362, 0, 0.9763]], "relaxed_in": "r²SCAN+rVV10", "starting_structure": "a calculated one from the Alexandria database"}, "ground_state": {"method": "r²SCAN+rVV10", "program": "our DFT code", "energy_above_hull_meV_per_atom": 3, "magnetic_order": "antiferromagnetic", "kind_of_order_is_decided_in_this_method": false}, "notes_on_the_results": {"notes": ["The remaining notes are on the crystal's structure and ground state.", "The magnetic order is undecided, since the lowest states are too close to rank with confidence."]}, "run_times": {"this_property": ["Our DFT code, r²SCAN+rVV10 single point with Bader charges (18 atoms, 320 k-points, spin-polarised): 2.9 min on 16 vCPUs (AMD EPYC)."]}}